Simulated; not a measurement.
{"formula": "Cs2WBr2F4", "space_group": "I4/mmm", "property": "relaxed structure and formation energy", "method": {"name": "r²SCAN+U+rVV10 (U = 3 eV on W)", "program": "dft", "known_error": "On oxides and halides with a U in our tests, it missed measured formation enthalpies by 0.03 eV per atom and volumes by 2% on average; but in 131 F-rich crystals, r²SCAN+rVV10, mostly without a U, made every volume smaller than the measured one, by 6% on average. Its competing phases and elements may have used any of our builds. Put on one zero, their energies agreed within 0.13 meV per atom in nine of ten, but about one magnetic run in fifty ended in another state."}, "notes": ["A learned potential took the relaxation's first steps, and DFT finished it. No distortion of lower symmetry was looked for, except any that an order of spins or orbitals brings, so the crystal may be unstable against one.", "The values with spin–orbit coupling rest on a further run, with no atom moved and the spins started along c. All the others leave it out.", "The hull is built from a list of measured and predicted phases of these elements, in the same method. Most of those were relaxed by a learned potential and then loosely by DFT, which in a few left the potential's cell as it was.", "The energies of the metals with a U, and of O₂, F₂ and Cl₂, each have a shift that is fitted to measured formation enthalpies.", "In our tests on fluorides of Cr and Co, the method favoured the metal's higher valence by about 0.2 eV per metal atom, which bears on the energy above the hull.", "The formation energy is relative to bcc Cs, W's fitted energy, solid Br₂ and F₂'s fitted energy.", "Our list of phases has no other structure of this formula, so none was compared.", "Its gap is called direct or indirect in the zone of the magnetic cell, which is twice as large as the crystal's primitive cell and folds its bands.", "The formation energy isn't corrected for spin–orbit coupling.", "The magnetic orders were compared without spin–orbit coupling, which is strong on W, and can change which is lowest.", "r²SCAN+U+rVV10 can choose the wrong magnetic order, or give one to a crystal that really has none."], "caution": "Some of these results are doubtful; see the notes after them.", "values": {"formation_energy_eV_per_atom": -2.459, "energy_above_hull_meV_per_atom": 0, "band_gap_eV": 2.64, "gap_is_direct": true, "least_direct_gap_eV": 2.64, "density_g_per_cm3": 5.11, "volume_Å3_per_atom": 24.73, "magnetic_order": "antiferromagnetic", "kind_of_order_is_decided_in_this_method": true, "net_moment_μB_per_formula_unit": 0.0, "band_gap_with_spin_orbit_eV": 2.47, "dimensions_of_bonding": 3, "is_polar": false, "nearest_neighbours_Å": {"W–F": 1.95, "W–Br": 2.58, "Cs–F": 3.39}, "neighbours": {"Cs": "8 F at 3.39 Å and 4 Br at 3.59 Å", "W": "4 F at 1.95 Å and 2 Br at 2.58 Å [WF₄Br₂ octahedron]", "Br": "1 W at 2.58 Å and 4 Cs at 3.59 Å", "F": "1 W at 1.95 Å and 4 Cs at 3.39 Å"}, "lowest_mixture_of_other_formulas": [{"formula": "Cs2WF6", "space_group": "P-3m1", "share_of_atoms": 0.667, "formation_energy_eV_per_atom": -3.011, "structure_is_from": "our own calculations"}, {"formula": "Cs2WBr6", "space_group": "Fm-3m", "share_of_atoms": 0.333, "formation_energy_eV_per_atom": -1.351, "structure_is_from": "the Materials Project"}], "energy_above_that_mixture_meV_per_atom": -1}, "structure": {"cell": {"a": 7.135, "c": 8.743}, "sites": [["Cs", "4d", 0, 0.5, 0.25], ["W", "2a", 0, 0, 0], ["Br", "4e", 0, 0, 0.2956], ["F", "8h", 0.1935, 0.1935, 0]], "relaxed_in": "r²SCAN+U+rVV10 (U = 3 eV on W)", "before_relaxation": {"source": "a calculated one from the Alexandria database", "space_group": "I4/mmm", "cell": {"a": 7.383, "c": 9.39}, "sites": [["Cs", "4d", 0, 0.5, 0.25], ["W", "2a", 0, 0, 0], ["Br", "4e", 0, 0, 0.2803], ["F", "8h", 0.1914, 0.1914, 0]]}}, "notes_on_the_results": {"notes": ["Occupations of the d shells' natural orbitals, out of 1 for each spin, with U = 3 eV on W: W, majority 0.99 × 2, 0.35, 0.29, 0.21 and minority 0.32, 0.27, 0.18, 0.14 × 2.", "The electrons with a U may settle in several states, and this is the lowest that a search found in this cell.", "The gap in r²SCAN+U+rVV10 may be too narrow, but a U on Mo or W can also open a gap in a crystal that is really a metal."]}, "run_times": {"relaxation_and_ground_state": ["The learned potential PET-MAD, first guess at the structure, which DFT may not use (9 atoms): 14 s on 4 vCPUs (Intel Xeon).", "r²SCAN+U+rVV10 single point, 11 runs (spin-polarised): from 13 s (9 atoms, 75 k-points) to 24 s (9 atoms, 192 k-points) on 4 vCPUs (Intel Xeon), summing to 3.2 min.", "r²SCAN+U+rVV10 single point, 5 runs (18 atoms, spin-polarised): from 6 s to 14 s (both of those: 64 k-points, light settings) on 16 vCPUs, summing to 52 s.", "r²SCAN+U+rVV10 search for the lowest filling of the orbitals, 2 runs (spin-polarised, light settings): 36 s (18 atoms, 8 k-points) and 52 s (9 atoms, 16 k-points) on 4 vCPUs (Intel Xeon).", "r²SCAN+U+rVV10 relaxation, 3 runs (spin-polarised): from 5 s (18 atoms, 36 k-points, 2 steps) to 9 s (18 atoms, 3×3×3 k-mesh, 6 steps) on 16 vCPUs (AMD EPYC), summing to 21 s.", "r²SCAN+U+rVV10 single point (9 atoms, 75 k-points, light settings): 11 s on 4 vCPUs (Intel Xeon).", "r²SCAN+U+rVV10 single point with band energies, 3 runs (18 atoms, spin-polarised): from 6 s (3×3×3 k-mesh, bands at 9 k-points) to 13 s (96 k-points, bands at 33 k-points) on 16 vCPUs (AMD EPYC), summing to 28 s.", "r²SCAN+U+rVV10+SOC single point with band energies, 2 runs (18 atoms, 3×3×3 k-mesh): 36 s (bands at 9 k-points) and 40 s (with a search for the band edges over many further k-points) on 16 vCPUs (Intel Xeon).", "Together these used 68 vCPU-minutes."]}}